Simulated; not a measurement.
{"formula": "Cs2AgAuCl6", "space_group": "I4/mmm", "property": "electric field gradients and quadrupole couplings", "method": {"name": "r²SCAN+rVV10", "program": "dft", "known_error": "These runs use's own PAW data, which differ from the ground state's."}, "notes": ["The gradients are for atoms at rest. Vzz is the tensor's principal value of largest size. A coupling is the size of eQVzz/h, for the isotope's tabulated quadrupole moment Q (Stone, IAEA, INDC(NDS)-0833, 2021). A site's number counts its element's sites in the structure's order.", "Spin–orbit coupling is left out, which can move the gradients at and beside Au. In our tests it moved some heavy elements' by next to nothing, and Bi's in Bi₂Se₃ by over half.", "The remaining notes are on the crystal's structure and ground state.", "r²SCAN+rVV10 puts Cu's and Ag's filled d levels too high, so such a compound's gap is typically 1 to 2 eV too narrow, and can close."], "caution": "The crystal's structure or ground state is in some doubt; see the notes after the results.", "structure": {"cell": {"a": 7.199, "c": 10.977}, "sites": [["Cs", "4d", 0, 0.5, 0.25], ["Ag", "2a", 0, 0, 0], ["Au", "2b", 0, 0, 0.5], ["Cl", "4e", 0, 0, 0.2188], ["Cl", "8h", 0.2698, 0.2698, 0]], "relaxed_in": "r²SCAN+rVV10", "starting_structure": "a measured one from the Crystallography Open Database"}, "values": {"sites": {"Cs": {"Vzz_1e21_V_per_m2": 1.91, "asymmetry": 0.0, "isotope": "133Cs", "quadrupole_coupling_size_MHz": 0.159, "highest_NQR_line_MHz": 0.034}, "Ag": {"Vzz_1e21_V_per_m2": -12.9, "asymmetry": 0.0}, "Au": {"Vzz_1e21_V_per_m2": -4.67, "asymmetry": 0.0, "Vzz_axis": "along c", "isotope": "197Au", "quadrupole_coupling_size_MHz": 61.7, "highest_NQR_line_MHz": 30.9}, "Cl1": {"Vzz_1e21_V_per_m2": 13.0, "asymmetry": 0.0, "isotope": "35Cl", "quadrupole_coupling_size_MHz": 25.7, "highest_NQR_line_MHz": 12.8}, "Cl2": {"Vzz_1e21_V_per_m2": 26.8, "asymmetry": 0.05, "isotope": "35Cl", "quadrupole_coupling_size_MHz": 53.0, "highest_NQR_line_MHz": 26.5}}}, "ground_state": {"method": "r²SCAN+rVV10", "program": "dft", "energy_above_hull_meV_per_atom": 0, "magnetic_order": "none"}, "notes_on_the_results": {"notes": ["By Löwdin's projections in the DFT code, Au's d orbitals hold 9.33 electrons, and dxy + dx²−y² − (dxz + dyz)/2 − dz² is −0.51, with z along the axis of Vzz. These counts move charge from anions to cations, so they compare only between sites with like neighbours, and to about 0.03 electron. A positive imbalance makes Vzz more positive, but uneven p orbitals, which aren't counted, often outweigh it.", "The gradient at Au is less sure than the known error says. Those of linear gold(I) were 11 to 38% too small, and those of square-planar gold(III) up to 1.9 mm/s off, most of all where the measured one is near zero.", "The remaining notes are on the crystal's structure and ground state.", "Its volume ends 5% smaller than in the measured structure from which it began, which is beyond the usual error.", "Learned potentials relaxed some other structures of this formula and put them higher, and DFT didn't calculate them, so one may still be lower."]}, "run_times": {"this_property": ["r²SCAN+rVV10 single point with electric field gradients (10 atoms, 128 k-points): 88 s on 4 vCPUs (Intel Xeon).", "r²SCAN+rVV10 single point (10 atoms, 128 k-points): 20 s on 4 vCPUs (AMD EPYC).", "Together these used 7.2 vCPU-minutes."]}}